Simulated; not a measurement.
{"formula": "NiMnP2O7", "space_group": "C2", "property": "band gap", "method": {"name": "HSE06, without phonons or spin–orbit coupling", "program": "dft", "known_error": "In our tests on 44 magnetic insulators of 3d metals, HSE06 missed the measured gap, mostly an edge of absorption, by 0.7 eV on average, and was usually too wide."}, "notes": ["Whether the gap is direct is judged in the zone of the magnetic cell, which is twice as large as the crystal's primitive cell and folds its bands.", "Excitations within a partly filled d shell can absorb light far below this gap.", "The remaining notes are on the crystal's structure and ground state.", "r²SCAN+U can choose the wrong magnetic order, or give one to a crystal that really has none."], "values": {"band_gap_eV": 4.78, "gap_type": "direct", "least_direct_gap_eV": 4.78, "sizes_of_the_largest_moments_within_atomic_spheres_μB": {"Mn": 4.25, "Ni": 1.76}}, "structure": {"cell": {"a": 6.536, "b": 8.378, "c": 4.507, "beta": 102.61}, "sites": [["Ni", "2a", 0, 0, 0], ["Mn", "2a", 0, 0.3781, 0], ["P", "4c", 0.2157, 0.6757, 0.4094], ["O", "2b", 0, 0.6331, 0.5], ["O", "4c", 0.1265, 0.1837, 0.2872], ["O", "4c", 0.2023, 0.8316, 0.2365], ["O", "4c", 0.2461, 0.5313, 0.2155]], "relaxed_in": "r²SCAN+U (U = 2.4 eV on Ni and 1.7 eV on Mn)", "starting_structure": "a calculated one from the Materials Project"}, "ground_state": {"method": "r²SCAN+U", "program": "dft", "energy_above_hull_meV_per_atom": 0, "band_gap_eV": 3.54, "magnetic_order": "antiferromagnetic"}, "run_times": {"this_property": ["HSE06 single point with band energies (22 atoms, 24 k-points, bands at 7 k-points, spin-polarised): 60 s on 16 vCPUs (AMD EPYC)."]}}